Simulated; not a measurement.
{"formula": "Ga2Si2O7", "space_group": "P2_1/c", "property": "point defect", "of": {"defect": "F on O's site", "site": ["O", "4e", 0.2991, 0.5085, 0.1506]}, "method": {"name": "r²SCAN supercell at one k-point, searched from several starting structures in PBEsol, corrected for its size, and set against HSE06's band edges", "program": "VASP 6.6.1, with our DFT code for the band edges and the permittivity, and pydefect 0.10.1 for the correction"}, "notes": ["The remaining notes are on the crystal's structure and ground state.", "The gap in r²SCAN is typically 20 to 30% too narrow, by our tests."], "caution": "Some of these results are doubtful; see the notes after them.", "structure": {"cell": {"a": 4.74, "b": 9.414, "c": 5.525, "beta": 102.31}, "sites": [["Ga", "4e", 0.3486, 0.1823, 0.6462], ["Si", "4e", 0.152, 0.6014, 0.3321], ["O", "2a", 0, 0, 0], ["O", "4e", 0.1029, 0.2091, 0.3102], ["O", "4e", 0.2991, 0.5085, 0.1506], ["O", "4e", 0.4044, 0.7018, 0.502]], "relaxed_in": "r²SCAN", "starting_structure": "a calculated one from the Alexandria database"}, "values": {"host_band_gap_eV": 5.83, "stable_charges": [1, 0, -1], "transition_levels": [{"charges": "+1/0", "above_valence_band_eV": 4.42, "below_conduction_band_eV": 1.41, "kind": "electron localised at the defect"}, {"charges": "0/-1", "above_valence_band_eV": null, "below_conduction_band_eV": null}], "formation_energy_with_fermi_level_at_valence_band_top_eV": {"+1": -2.93, "0": 1.5, "-1": 6.81}, "formation_energy_with_fermi_level_in_mid_gap_eV": -0.01, "growth_for_these_energies": {"favours_the_defect": "most", "chemical_potentials_from_elements_at_0_K_eV": {"F": -3.87, "O": -3.36}, "in_equilibrium_with": ["the phases into which the crystal would decompose, in its place", "solid Ga₂O₃ from the Materials Project", "solid SiO₂ from the Materials Project", "solid GaO from our own calculations", "solid Ga₂SiO₄F₂ (structure by analogy)"]}, "unpaired_electrons": {"+1": 0, "0": 1, "-1": 0}, "capture_of_a_carrier": {"charge_before": 0, "captures": "hole", "zero_phonon_line_eV": 4.42, "relaxation_energy_eV": 1.75, "mean_phonon_energy_meV": 63, "huang_rhys_factor": 27.8, "classical_barrier_to_nonradiative_capture_eV": 1.02, "emission_peak_if_radiative_eV": 2.67, "emission_width_at_300_K_eV": 0.85}}, "ground_state": {"method": "r²SCAN", "program": "our DFT code", "energy_above_hull_meV_per_atom": 32, "magnetic_order": "none"}, "notes_on_the_results": {"notes": ["Charges from +1 to −1 were calculated, in a supercell of 88 atoms whose images lie 9.9 Å apart. There, at one mean-value k-point, away from Γ, VASP relaxed 14 defect structures with PBEsol, and then, with r²SCAN, the best at each charge that the defect held. A relaxation stops, often at its first step in the second functional, once it is predicted to gain under 4 meV more in the first or 8 meV in the second, and that gain is counted. One that runs out of steps may have up to 50 meV left. The size correction (after Kumagai and Oba) uses a static permittivity of 6.6 to 10.4 by axis. Of three sites it is on the one that is lowest at a charge of +1, by 0.16 and 0.83 eV in PBEsol. Its other charges were started only there, and on another site its levels may differ. Of the four sites that O has, only three were calculated.", "Aligned by the mean electrostatic potential, HSE06's valence-band top lies 0.87 eV below r²SCAN's, and its conduction-band bottom 0.35 eV above r²SCAN's, whose gap is 4.61 eV with the supercell's settings. Unless it is said below, a deep level stays put while those edges move, so its depth changes by that edge's shift.", "At the level (+1/0) the electron is localised on a single Ga (one with 1 F and 4 O neighbours). Its energy is taken from the orbital that it fills, in the distorted cell with that orbital empty, since r²SCAN would spread it out, and moves with the conduction-band bottom from r²SCAN to HSE06. The level (0/−1) isn't settled, since if the localised electron comes out too deep, it comes out too near the conduction band. The crossing (+1/−1) doesn't depend on that, and lies 4.87 eV above the valence-band top.", "At a charge of +1, it has 1 Si at 1.68 Å and 1 Ga at 2.02 Å, where O had 1 Si at 1.60 Å and 1 Ga at 1.81 Å. At a charge of −1, it has 1 Si at 1.81 Å and 1 Ga at 2.15 Å, where O had 1 Si at 1.60 Å and 1 Ga at 1.81 Å (of which 1 Ga is now 2.66 Å away), and lies 1.3 Å off the site. At a charge of 0 the defect has the localised electron. 54% of its orbital is on one Ga, with 24% in all on three O and 6% on one F nearby. The Ga's 4 bonds to O, of 1.87 to 1.97 Å, lengthen by between 0.11 and 0.18 Å, and its bond to F, of 2.02 Å, lengthens by 0.32 Å.", "These energies put the crystal 32 meV per atom above its competing phases of other formulas, so it is taken as level with them, which narrows the chemical potentials' range or fixes them.", "At a charge of 0 the defect can capture a hole from the valence-band top, which frees 4.42 eV. The atoms then move, by 3.3 amu^½ Å in mass-weighted distance, and give 1.75 eV to phonons, so the emission peaks at 2.67 eV. Of that relaxation, 0.39 eV is the correction for the cell's size, mostly for the ions' polarisation beyond it. The motion and its forces are only those within the cell. By the forces that set off that motion, the phonons' mean energy is 63 meV, and so the Huang–Rhys factor is 28. That makes the band 0.78 eV wide at half its height in the cold, and 0.85 eV at 300 K. The two states' parabolas cross 1.0 eV up, which is the classical barrier to capture without light. Any error in HSE06's gap passes into these energies. Stiff modes rule the phonons' mean energy, so the Huang–Rhys factor is a lower bound. The hole is taken from its band's edge, though by this method it first traps itself in this crystal, by 1.10 eV, which would lower the zero-phonon line by as much. In our tests in GaN, this method's emission peaks were 0.15 to 0.9 eV too low.", "These numbers aren't settled, and are only for information. Counted from the valence-band top, the runs put the level (0/−1) at 5.31 eV.", "F₂ and O₂ are taken as no richer than at 1000 K and 1 bar, and all else is at 0 K. With the Fermi level less than 2.93 eV above the valence-band top its energy is below zero, so it would form until it had pushed the Fermi level back.", "Only the nearest neighbours are listed, so longer bonds may be left out. HSE06 often makes so wide a gap too narrow, by a few tenths of an eV or, in the widest, by over 2 eV, so levels may lie further from one edge or both than is given, and one just inside the true gap may be missed. The edges' error also passes into the formation energies of charged states, and of those with a shallow or localised carrier.", "The remaining notes are on the crystal's structure and ground state.", "Learned potentials relaxed some other structures of this formula and put them higher, and DFT didn't calculate them, so one may still be lower."], "on_the_method": {"known_error": "Twenty donors' levels were 0.15 eV from measured ones on average, but the seven deeper than 0.1 eV were 0.4 off and the worst 1.4; formation energies were 0.5 eV off for Schottky and Frenkel pairs, nearly all in halides, and a like calculation of neutral oxygen vacancies was 0.8 eV off."}}, "run_times": {"this_property": ["Our DFT code, r²SCAN single point (22 atoms, 40 k-points): 8 s on 4 vCPUs (Intel Xeon 6975P-C).", "Our DFT code, HSE06 single point with band energies (22 atoms, 24 k-points, bands at 3 k-points): 76 s on 16 vCPUs (AMD EPYC).", "Our DFT code, r²SCAN single point with band energies (22 atoms, 90 k-points, bands at 4 k-points): 5 s on 16 vCPUs (AMD EPYC).", "Our DFT code, r²SCAN DFPT Γ-point phonons, permittivity and Born charges with their ground state (22 atoms, 40 k-points, further k-points of its own for the field's response): 28 s on 16 vCPUs (AMD EPYC).", "pydefect, finite-size charge corrections, 16 runs: 2 to 3 s each on 4 vCPUs, summing to 38 s.", "Its runs, timed or not, include those on the perfect crystal, and any on an element, but not those behind its hull of competing phases."]}}